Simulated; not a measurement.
{"formula": "BaNiO3", "space_group": "P6_3/mmc", "property": "electronic permittivity and Born charges", "method": {"name": "HSE06 perturbation theory, with the ions held, on the structure from r²SCAN+U (U = 2.4 eV on Ni)", "program": "dft", "known_error": "In our tests of HSE06 on 19 crystals without moments, the electronic permittivity was typically 2% from the measured one, and at worst 35% too low."}, "notes": ["The indices and the reflectance, at normal incidence, hold well below the gap and above the vibrations, and the polarisability is by Clausius and Mossotti's relation. A single permittivity is a mean over directions, and the single index and the reflectance follow from the mean electronic permittivity. The principal indices are listed lowest first, and the birefringence is their spread.", "Tensors have x along a and y in the plane of a and b, and a Born tensor is that of the atom at its site's listed position, with a row for each direction of the field.", "The structure's stability wasn't tested in HSE06.", "The remaining notes are on the crystal's structure and ground state.", "In a compound of low-spin Fe, Co or Ni without moments, the gap in r²SCAN+U can be too wide as well as too narrow."], "structure": {"cell": {"a": 5.65, "c": 4.779}, "sites": [["Ba", "2c", "1/3", "2/3", 0.25], ["Ni", "2a", 0, 0, 0], ["O", "6h", 0.8531, 0.7062, 0.25]], "relaxed_in": "r²SCAN+U (U = 2.4 eV on Ni)", "starting_structure": "a measured one from the Crystallography Open Database"}, "values": {"electronic_permittivity": 5.26, "refractive_index": 2.29, "principal_refractive_indices": [2.026, 2.026, 2.751], "birefringence": 0.725, "reflectance_below_the_gap": 0.154, "electronic_polarisability_Å3_per_formula_unit": 9.25, "electronic_permittivity_tensor": [[4.11, 0, 0], [0, 4.11, 0], [0, 0, 7.57]], "born_charges_e": [{"site": "Ba", "mean": 3.06, "tensor": [[3.26, 0, 0], [0, 3.26, 0], [0, 0, 2.67]]}, {"site": "Ni", "mean": 2.73, "tensor": [[1.31, 0, 0], [0, 1.31, 0], [0, 0, 5.57]]}, {"site": "O", "mean": -1.93, "tensor": [[-1.05, 0, 0], [0, -1.99, 0], [0, 0, -2.75]]}]}, "ground_state": {"method": "r²SCAN+U", "program": "dft", "energy_above_hull_meV_per_atom": 0, "magnetic_order": "none"}, "run_times": {"this_property": ["HSE06 single point (10 atoms, 4×4×4 k-mesh): 23 s on 16 vCPUs (AMD EPYC).", "HSE06 DFPT permittivity and Born charges with their ground state (10 atoms, 4×4×4 k-mesh): 86 s on 16 vCPUs (AMD EPYC).", "Together these used 29 vCPU-minutes."]}}